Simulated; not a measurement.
{"series": "TaF5*, on the clean faces of conductors", "what_changes": "the face", "about": "These values are gathered from the members' own records, and the series may have further members that aren't given here. A pair of members is compared in the methods that have both. The methods disagree on it if two put it in opposite orders, each by more than any stated margin, and it's otherwise too close to tell if one is within that margin. Signs are counted likewise. A percentage is null where the mean size is within the margin. Agreement between methods doesn't show that they're right.", "quantities": [{"quantity": "the energy of TaF5(g) → TaF5*, in eV", "methods_and_checks": ["Plane-wave PAW DFT. rev-vdW-DF2 made the structures and vibrations, from starts that learned potentials proposed, and r²SCAN+rVV10, optB88-vdW and RPBE are single points on those structures. optB88-vdW is close kin to rev-vdW-DF2, so their agreement shows little, and RPBE has no dispersion, so it binds large fragments too weakly. A star marks what is adsorbed. Each fragment is alone in its cell on a clean face, where a film that grows is crowded and rough. Energies are electronic, with no zero-point energy unless they say so. Against 9 binding energies of H, O and small molecules on Ru, Rh and Ir, derived from measurements, the mean absolute error was 0.33 eV (29% of the mean size) in rev-vdW-DF2, 0.49 (43%) in r²SCAN+rVV10, 0.33 (29%) in optB88-vdW and 0.29 (25%) in RPBE. In rev-vdW-DF2, all of them were too strong. RPBE's error is mostly that of NH₃ and two alkanes, which it binds too weakly or not at all. In rev-vdW-DF2, 7 differences between them of over 0.2 eV (0.61 on average) were 25% off, and 100% had the right sign. So rev-vdW-DF2 missed our pass mark (0.2 eV and 25%, with differences under 50% off and 85% right in sign). Trends between faces are barely tested. No measured case had a halogen, a precursor or a large ligand, or was on Mo or a compound. In all 26 whole reactions that were checked against tabulated enthalpies (of metal halides, carbonyls and RuO₄), all four methods put the way from the gaseous precursor to the film too far uphill, by a mean 1.6 to 1.9 eV a molecule (47% to 57% of the mean size). Their spread doesn't show this error, and how it's shared among the steps is unknown."], "members": [{"member": "Al₃Ta(110)", "rev-vdW-DF2": -2.21, "r²SCAN+rVV10": -2.57, "optB88-vdW": -2.34, "RPBE": -0.88}, {"member": "TaSi₂(10-12)", "rev-vdW-DF2": -0.72, "r²SCAN+rVV10": -0.92, "optB88-vdW": -0.85, "RPBE": 0.06}, {"member": "ε-TaN(10-11)", "note": "In DFT 1 of its 6 starts didn't stay whole, and the lowest of those became TaF4* + F*, so this minimum may be a high and short-lived one, whose energy is no guide to how strongly the face binds it.", "rev-vdW-DF2": -3.34, "r²SCAN+rVV10": -3.92, "optB88-vdW": -3.49, "RPBE": -2.04}], "agreement": {"margin": 0.05, "all methods but RPBE": {"on_each_member's_sign": {"agree": 3, "disagree": 0}, "on_each_pair's_order": {"agree": 3, "disagree": 0}}, "all methods": {"on_each_member's_sign": {"agree": 2, "disagree": 1}, "on_each_pair's_order": {"agree": 3, "disagree": 0}}, "r²SCAN+rVV10 against rev-vdW-DF2": {"on_each_member's_sign": {"agree": 3, "disagree": 0}, "on_each_pair's_order": {"agree": 3, "disagree": 0}, "mean_difference": -0.38, "mean_absolute_difference_as_percent_of_the_mean_size": 18.2, "mean_absolute_difference_in_changes_between_members_as_percent_of_their_mean_size": 14.5}, "optB88-vdW against rev-vdW-DF2": {"on_each_member's_sign": {"agree": 3, "disagree": 0}, "on_each_pair's_order": {"agree": 3, "disagree": 0}, "mean_difference": -0.137, "mean_absolute_difference_as_percent_of_the_mean_size": 6.5, "mean_absolute_difference_in_changes_between_members_as_percent_of_their_mean_size": 0.8}, "RPBE against rev-vdW-DF2": {"on_each_member's_sign": {"agree": 2, "disagree": 1}, "on_each_pair's_order": {"agree": 3, "disagree": 0}, "mean_difference": 1.14, "mean_absolute_difference_as_percent_of_the_mean_size": 54.4, "mean_absolute_difference_in_changes_between_members_as_percent_of_their_mean_size": 21.0}}}]}